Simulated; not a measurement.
{"formula": "BaScHS2", "space_group": "P4/mmm", "property": "band gap", "method": {"name": "HSE06, without phonons or spin–orbit coupling, but for the values that name the coupling", "program": "dft", "known_error": "In our tests on 150 semiconductors to which it gave 1 to 4 eV, HSE06 missed the measured gap by 0.3 eV on average, and was up to about 1 eV too narrow in ionic ones."}, "values": {"band_gap_eV": 2.34, "gap_type": "indirect", "valence_top_at": "A", "conduction_bottom_at": "R", "least_direct_gap_eV": 2.76, "least_direct_gap_at": "R", "band_gap_with_spin_orbit_eV": 2.34}, "structure": {"cell": {"a": 5.074, "c": 4.132}, "sites": [["Ba", "1a", 0, 0, 0], ["Sc", "1d", 0.5, 0.5, 0.5], ["H", "1c", 0.5, 0.5, 0], ["S", "2e", 0, 0.5, 0.5]], "relaxed_in": "r²SCAN", "starting_structure": "a calculated one from the Alexandria database"}, "ground_state": {"method": "r²SCAN", "program": "dft", "energy_above_hull_meV_per_atom": 32, "band_gap_eV": 1.7, "magnetic_order": "none"}, "notes_on_the_results": {"notes": ["Spin–orbit coupling doesn't change the gap in r²SCAN on this structure, and so is taken not to change HSE06's."]}, "run_times": {"this_property": ["HSE06 single point with band energies (5 atoms, 108 k-points, bands at 4 k-points): 8 s on 16 vCPUs (Intel Xeon).", "r²SCAN+SOC single point with band energies (5 atoms, 96 k-points, with a search for the band edges over many further k-points): 12 s on 16 vCPUs (Intel Xeon).", "Together these used 5.3 vCPU-minutes.", "Of these, the runs added for a study of the band edges with spin–orbit coupling (methods run: r²SCAN+SOC) used 3.2 vCPU-minutes.", "A calculation may also rest on runs that weren't added for it."]}}